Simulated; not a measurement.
{"formula": "AuCrO4", "space_group": "P2_1/m", "property": "electronic permittivity and Born charges", "method": {"name": "HSE06 perturbation theory, with the ions held, on the structure from r²SCAN+U (U = 1 eV on Cr), in its magnetic order", "program": "dft", "known_error": "In our tests of HSE06 on 15 magnetic insulators, beside four in which it gave no value or didn't finish, the electronic permittivity was typically 6% from the measured one, and no crystal's mean error was much over 10%, except in two compounds of Eu, whose values were 20 and 51% too high, but no tested crystal was made of layers or chains or had a moment on a 4d or 5d metal."}, "notes": ["The indices and the reflectance, at normal incidence, hold well below the gap and above the vibrations, and the polarisability is by Clausius and Mossotti's relation. A single permittivity is a mean over directions, and the single index and the reflectance follow from the mean electronic permittivity. The principal indices are listed lowest first, and the birefringence is their spread.", "Tensors have x along a and y in the plane of a and b, and a Born tensor is that of the atom at its site's listed position, with a row for each direction of the field. An element's sites are numbered in the structure's order.", "The structure's stability wasn't tested in HSE06.", "The values leave out spin–orbit coupling.", "The remaining notes are on the crystal's structure and ground state.", "r²SCAN+U can choose the wrong magnetic order, or give one to a crystal that really has none."], "caution": "Some of these results are doubtful; see the notes after them.", "values": {"electronic_permittivity": 10.4, "refractive_index": 3.23, "principal_refractive_indices": [2.079, 2.755, 4.405], "birefringence": 2.326, "reflectance_below_the_gap": 0.278, "electronic_polarisability_Å3_per_formula_unit": 15.8, "electronic_permittivity_tensor": [[7.55, 0, -0.34], [0, 19.4, 0], [-0.34, 0, 4.36]], "born_charges_e": [{"site": "Au", "mean": 2.14, "tensor": [[2.49, -1.43, 0.58], [-0.38, 2.61, -0.77], [-0.02, 0.1, 1.33]]}, {"site": "Cr", "mean": 4.53, "tensor": [[4.91, 0, 1.25], [0, 5.09, 0], [0.08, 0, 3.57]]}, {"site": "O1", "mean": -1.39, "tensor": [[-0.3, 0, 0.57], [0, -0.65, 0], [0.36, 0, -3.21]]}, {"site": "O2", "mean": -2.33, "tensor": [[-4.21, 0, -2.54], [0, -1.79, 0], [-0.99, 0, -0.99]]}, {"site": "O3", "mean": -1.48, "tensor": [[-1.45, -0.78, 0.07], [-1.52, -2.64, 0.62], [0.29, 0.2, -0.35]]}]}, "structure": {"cell": {"a": 4.864, "b": 7.319, "c": 5.204, "beta": 109.3}, "sites": [["Au", "2a", 0, 0, 0], ["Cr", "2e", 0.4028, 0.25, 0.6985], ["O", "2e", 0.364, 0.25, 0.3827], ["O", "2e", 0.7768, 0.25, 0.8964], ["O", "4f", 0.2561, 0.0619, 0.7706]], "relaxed_in": "r²SCAN+U (U = 1 eV on Cr)", "starting_structure": "a calculated one from the Alexandria database"}, "ground_state": {"method": "r²SCAN+U", "program": "dft", "energy_above_hull_meV_per_atom": 86, "magnetic_order": "antiferromagnetic"}, "notes_on_the_results": {"notes": ["Those differ slightly, which adds to the error of any difference between the runs, and can by itself fail a check.", "The field's first k-mesh was too coarse, so HSE06's response is from a finer one.", "Light that passes straight through the layers has indices of 2.744 and 4.405, which differ by 1.661.", "Where the gap without exact exchange is narrow or closed, as it is here, HSE06's electronic permittivity can be far off.", "The remaining notes are on the crystal's structure and ground state.", "The crystal's relaxation began in space group Cmcm with 12 atoms in the primitive cell, and didn't keep that symmetry.", "Where a spin is spread over several atoms, as here, the gap in r²SCAN+U was mostly from a tenth to nearly all of HSE06's in our tests."]}, "run_times": {"this_property": ["HSE06 single point (24 atoms, 24 k-points, spin-polarised): 90 s on 16 vCPUs (Intel Xeon).", "HSE06 DFPT permittivity and Born charges with their ground state (24 atoms, 24 k-points, spin-polarised): 78 min on 32 vCPUs (Intel Xeon).", "PBEsol+U single point (24 atoms, 36 k-points, spin-polarised): 18 s on 4 vCPUs (Intel Xeon).", "PBEsol+U single point (24 atoms, 112 k-points, spin-polarised): 27 s on 16 vCPUs (Intel Xeon).", "PBEsol+U single point with band energies, 3 runs (24 atoms, 112 k-points, spin-polarised): from 30 s (bands at 8 k-points) to 45 s (bands at 108 k-points) on 16 vCPUs (Intel Xeon), summing to 1.8 min.", "HSE06 DFPT permittivity and Born charges with their ground state (24 atoms, 96 k-points, further k-points of its own for the field's response, spin-polarised): 2.2 h on 32 vCPUs (Intel Xeon).", "Together these used 114 vCPU-hours."]}}